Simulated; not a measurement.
{"formula": "TlUVO6", "space_group": "C2", "property": "refractive index and optical absorption", "method": {"name": "r²SCAN by independent particles, moved to HSE06's gap, without excitons, local fields, phonons or spin–orbit coupling", "program": "dft", "known_error": "In our tests on 54 crystals with direct gaps over 1.2 eV, it missed the refractive index measured below the gap by 3% on average, while Abbe numbers were about a quarter too high, and absorption near the edge was often only half the measured."}, "notes": ["With an empty 5f shell, the real absorption can begin far under HSE06's gap. UO₃'s begins about 1 eV under it (Wei et al., Chem. Sci. 16, 6744, 2025), and uranyl salts absorb from 2.5 eV (Skrodzki et al., Sci. Rep. 8, 11629, 2018), though our HSE06 gives UO₂F₂ a gap of 5.0 eV. If p, d or f levels of Tl and uranium form a band edge, spin–orbit coupling mixes them, which can brighten a weak or forbidden transition, though not one that parity forbids, and can shrink the spread between polarisations. r²SCAN misplaces the f levels of uranium, so the transitions from or to them are unreliable.", "The onsets share the error of HSE06's gap.", "Coordinates of k are in the reciprocal axes of the conventional cell.", "The remaining notes are on the crystal's structure and ground state.", "Where empty 5f levels set the gap, that in r²SCAN can be far narrower than a hybrid functional's, and we haven't tested it against measurement.", "With spin–orbit coupling a gap in r²SCAN is usually too narrow, so it needn't be nearer the real one than the gap without."], "caution": "Some of these results are doubtful; see the notes after them.", "values": {"refractive_index_at_long_wavelengths": 1.94, "electronic_permittivity": 3.78, "refractive_index_at_589_nm": 2.0, "refractive_index_at_589_nm_by_polarisation": {"at 29° from c": 1.89, "along b": 2.04, "at 35° from a": 2.05}, "birefringence_at_long_wavelengths": 0.154, "birefringence_at_589_nm": 0.157, "abbe_number": 24, "onset_of_direct_absorption_at_1_per_μm_eV": 3.94, "onset_above_band_gap_eV": 0.06, "onset_of_direct_absorption_at_10_per_μm_eV": 4.6, "direct_absorption_at_589_nm_per_μm": 0, "efficiency_of_an_ideal_solar_cell_0.5_μm_thick_by_direct_absorption_percent": 0.1}, "structure": {"cell": {"a": 5.04, "b": 11.188, "c": 5.937, "beta": 96.13}, "sites": [["Tl", "2a", 0, 0, 0], ["U", "2b", 0, 0.7035, 0.5], ["V", "2b", 0, 0.4242, 0.5], ["O", "4c", 0.1389, 0.5263, 0.3355], ["O", "4c", 0.255, 0.7052, 0.737], ["O", "4c", 0.2453, 0.8448, 0.3489]], "relaxed_in": "r²SCAN", "starting_structure": "a calculated one from the Alexandria database"}, "ground_state": {"method": "r²SCAN", "program": "dft", "energy_above_hull_meV_per_atom": 23, "magnetic_order": "none"}, "notes_on_the_results": {"notes": ["Every transition is moved up by 1.41 eV, which makes the least direct gap 3.88 eV, as in HSE06. That is also its band gap.", "The transition across r²SCAN's least direct gap, at a point near k = (0.59, 0, −0.36), is forbidden or nearly so: its Kane energy 2|p|²/m is under 0.01 eV. The first transition at that point whose mean Kane energy is 1 eV or more lies 2.77 eV higher.", "Some polarisation reaches 1 per μm at 3.92 eV, and at 4.01 eV all of them do, a spread of 0.09 eV. The first polarisation lies at 4° from a and the last at 25° from c, 74° apart.", "Up to 11 eV, the mean ε₂, smoothed by 0.1 eV, has peaks of 3.0 at 5.0 eV and 5.7 at 8.3 eV.", "Spin–orbit coupling, which is left out, narrows the least direct gap by 0.27 eV, and may move the onsets by as much.", "A uranyl group also absorbs light from about 2.5 eV (Skrodzki et al., 2018, Sci. Rep. 8, 11629), by an excitation within the group, which a band gap leaves out."]}, "run_times": {"this_property": ["HSE06 single point with band energies (9 atoms, 60 k-points, bands at 7 k-points): 1.7 min on 16 vCPUs (Intel Xeon).", "r²SCAN single point with independent-particle optics (9 atoms, 108 k-points, 89 bands, k·p interpolation between the k-points): 97 s on 4 vCPUs (Intel Xeon).", "r²SCAN single point with independent-particle optics (9 atoms, 108 k-points, 1 k-point for the optics, 32 empty bands): 51 s on 4 vCPUs (Intel Xeon).", "Together these used 37 vCPU-minutes."]}}